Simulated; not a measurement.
{"subject": "Segregation of N to the coincidence interface of Ru(0001) with TiN(001)", "series": ["Guests at the coincidence interface of Ru(0001) with TiN(001), in which the guest changes", "N at the interfaces of Ru (hcp), in which the other material or the faces that meet changes"], "method": "Plane-wave PAW r²SCAN, at a cutoff of 510 eV, with no spin–orbit coupling, zero-point energy or entropy. The periodic cell has 184 sites and one guest for every 1.01 nm² of the interface, 9.8 Å from its images. Its size is fixed, and its second interface, whose atoms are held, is 12.9 Å away across the Ru. The learned potential PET-MAD proposed forms at the interface from 124 starts. r²SCAN relaxed 10 of those forms, mostly the likeliest to be lowest. The perfect crystal, in a cell of 96 sites, was searched likewise. The starts had the guest both on sites and in holes, and an atom that it replaces goes to the perfect crystal. A guest beside a vacancy wasn't tried, and a large one may lie lower there. Nor was it tried on the sites of the TiN or inside that, where it may lie lower. Relaxations ran to 0.015 eV/Å, looser than the program's default, on 4 k-points with a Gaussian smearing of 0.25 eV. Each energy is a single point on 26 k-points, at a smearing of 0.15 eV, with a search for lower electronic states, extrapolated to no smearing. In those the program solves a few k-points and interpolates to the rest, which isn't its default, and the search's trials take a coarser mesh. The other cells' meshes are about as dense. The other methods are such single points on r²SCAN's lowest structures, scaled to their own volume of Ru: PBEsol (480 eV, lengths × 0.9954) and RPBE (480 eV, lengths × 1.0116). Neighbours are an element's atoms up to 1.25 times as far as its nearest. A segregation energy is a form's energy less that of the guest's lowest form in the perfect crystal, so a negative one means that the interface binds it. Whether the guest would dissolve or precipitate isn't tested.", "known_errors": "In our tests on 6 cases at interfaces, twice the area moved the lowest segregation energy by 0.04 eV on average (8% of the mean size, and at most 0.11 eV), and the change in the work of separation by 0.07 eV on average (8% of the mean size, and at most 0.18 eV). Harder searches on other potentials found a form over 0.05 eV lower, in the bulk or at the interface, in none of 20 random cases, and on the faces in 4 of 20. None of those tests had a compound wire or SiO2. ", "lab_check": "Too few measurements could be compared to pass or fail our segregation energies at interfaces. Against the only one, a loosely measured enthalpy at Al's interface with Al₂O₃, r²SCAN bound the guest too weakly, by 57% of the measured size.", "clean_interface": {"method": "r²SCAN", "surface_cells_of_wire_and_partner": [16, 11], "angle_between_their_shortest_lattice_vectors_deg": 4.3, "wire_strain_percent": 0, "partner_principal_strains_percent": [3.1, -0.2], "wire_thickness_A": 12.9, "partner_thickness_A": 8.6, "wire_atoms_in_a_full_layer": 16, "wire_atoms_added_at_the_interface": 0, "wires_outer_layers": [{"atoms": 16, "spacing_from_the_partners_first_layer_A": 2.24}], "pairs_across_the_interface": {"Ru-N": {"shortest_A": 2.16, "within_2.6_A": {"pairs_per_nm2": 9.9, "mean_A": 2.26}}, "Ru-Ti": {"shortest_A": 2.44, "within_3.67_A": {"pairs_per_nm2": 48.4, "mean_A": 3.01}}}, "work_of_separation_J_m2": 2.11, "work_of_parting_one_layer_within_the_wire_J_m2": 4.99, "found_by": "learned potentials' searches over translations and the number of the wire's atoms, with the lowest forms relaxed in r²SCAN. The orientation and termination were chosen, and the interface was kept sharp."}, "in_the_perfect_crystal": [{"form": "interstitial", "r²SCAN": {"nearest_site_of_the_clean_cell_A": 1.89, "guest_to_neighbours_A": {"Ru": [2.0, 2.01, 2.01, 2.01, 2.01, 2.01]}, "guest_Voronoi_volume_A3": 8.1, "largest_move_of_the_host_A": 0.12, "guest_Bader_charge_e": -1.13}}, {"form": "interstitial", "r²SCAN": {"nearest_site_of_the_clean_cell_A": 1.5, "guest_to_neighbours_A": {"Ru": [1.84, 1.87, 1.87, 1.87]}, "guest_Voronoi_volume_A3": 9.5, "largest_move_of_the_host_A": 0.33, "guest_Bader_charge_e": -0.99, "above_the_lowest_eV": 0.19}}], "at_the_interface": [{"form": "interstitial, 0.4 Å from the plane", "such_places_per_nm2": 0.99, "r²SCAN": {"nearest_site_of_the_clean_cell_A": 1.62, "guest_to_neighbours_A": {"Ru": [1.89, 1.91, 1.96], "Ti": [1.96, 2.24], "N": [2.33, 2.5]}, "guest_Voronoi_volume_A3": 8.6, "largest_move_of_the_host_A": 0.37, "guest_Bader_charge_e": -1.15, "segregation_energy_eV": -1.27}}, {"form": "interstitial, 0.4 Å from the plane", "such_places_per_nm2": 0.99, "r²SCAN": {"nearest_site_of_the_clean_cell_A": 1.61, "guest_to_neighbours_A": {"Ru": [1.9, 1.93, 1.93], "Ti": [1.98, 2.17], "N": [2.4, 2.42]}, "guest_Voronoi_volume_A3": 8.5, "largest_move_of_the_host_A": 0.42, "guest_Bader_charge_e": -1.17, "segregation_energy_eV": -1.2}}, {"form": "in place of Ru, 1.5 Å from the plane", "such_places_per_nm2": 0.99, "r²SCAN": {"site_without_the_guest": {"neighbours": "1 Ti at a mean 2.44 Å, 9 Ru at a mean 2.61 Å and 4 N at a mean 3.31 Å", "Voronoi_volume_A3": 13.2}, "guest_off_that_site_A": 0.89, "guest_to_neighbours_A": {"Ti": [1.97], "Ru": [2.05, 2.06, 2.12, 2.29]}, "guest_Voronoi_volume_A3": 10.7, "largest_move_of_the_host_A": 0.67, "guest_Bader_charge_e": -1.16, "segregation_energy_eV": -1.17}}, {"form": "in place of Ru, 1.5 Å from the plane", "such_places_per_nm2": 0.99, "r²SCAN": {"site_without_the_guest": {"neighbours": "1 Ti at a mean 2.45 Å, 9 Ru at a mean 2.61 Å and 4 N at a mean 3.31 Å", "Voronoi_volume_A3": 13.2}, "guest_off_that_site_A": 0.82, "guest_to_neighbours_A": {"Ti": [1.98], "Ru": [2.05, 2.06, 2.14, 2.22]}, "guest_Voronoi_volume_A3": 10.7, "largest_move_of_the_host_A": 0.68, "guest_Bader_charge_e": -1.16, "segregation_energy_eV": -1.12}}, {"form": "in place of Ru, 1.4 Å from the plane", "such_places_per_nm2": 0.99, "r²SCAN": {"site_without_the_guest": {"neighbours": "9 Ru at a mean 2.63 Å, 1 Ti at a mean 2.51 Å and 3 N at a mean 3.18 Å", "Voronoi_volume_A3": 13.4}, "guest_off_that_site_A": 0.99, "guest_to_neighbours_A": {"Ti": [1.96], "Ru": [2.05, 2.07, 2.1, 2.32]}, "guest_Voronoi_volume_A3": 10.8, "largest_move_of_the_host_A": 0.63, "guest_Bader_charge_e": -1.16, "segregation_energy_eV": -0.88}}, {"form": "interstitial, 1.9 Å from the plane", "such_places_per_nm2": 0.99, "r²SCAN": {"nearest_site_of_the_clean_cell_A": 1.69, "guest_to_neighbours_A": {"Ru": [1.97, 1.99, 1.99, 2.02, 2.12, 2.17]}, "guest_Voronoi_volume_A3": 8.5, "largest_move_of_the_host_A": 0.34, "guest_Bader_charge_e": -1.12, "segregation_energy_eV": -0.85}}], "lowest_form": {"segregation_energy_eV": {"r²SCAN": -1.27, "RPBE": -1.22}, "agreement": "The methods agree on the sign. In r²SCAN and RPBE the interface binds the guest. They span 0.05 eV, or 4% of the largest."}, "cohesion": {"method": "The cell is parted between its two materials by 13 Å of vacuum, with a dipole correction, and relaxed. The change in the work of separation is the guest's energy on the faces less that in its lowest form at the interface (Rice and Wang's measure), so a positive one strengthens it and a negative one embrittles it. This is ideal brittle parting, with no plasticity, and it matters only as far as the guest gathers there. r²SCAN relaxed 3 of the potential's forms on the faces. The two materials stay joined at the cell's second interface.", "lab_check": "This sort missed its lab check, of the sign of a guest's effect on adhesion. With the guest in the lowest form that counted on either face, r²SCAN (in some cases r²SCAN+rVV10) had the right sign in 12 of 13 cases where it lowers a measured adhesion, and in 6 of 11 where it raises one (3 of 11 before we found values on oxides' faces unsound, and stopped counting them). With the guest kept on the wire's face those were 9 of 13 and 9 of 11. Most of the measurements are loose, and a bare face can be far more reactive than a real one.", "with_the_guest_on_the_face_of_the_wire": {"form": "added, 1.0 Å beyond the outermost plane of the face of Ru", "r²SCAN": {"guest_to_neighbours_A": {"Ru": [1.91, 1.91, 1.91]}, "largest_move_of_the_host_A": 0.12, "guest_Bader_charge_e": -0.93, "change_in_work_function_eV": 0.09, "segregation_energy_eV": -3.19}, "change_in_work_of_separation_eV_per_guest": {"r²SCAN": -1.92, "RPBE": -1.87}, "at_this_coverage": {"r²SCAN": {"J_m2": -0.3, "percent_of_the_clean_work": -14.4}}, "agreement": "The methods agree on the sign. In r²SCAN and RPBE it lowers the work of separation of the interface. They span 0.05 eV, or 3% of the largest."}, "with_the_guest_on_the_face_of_the_other_material": {"form": "added, 1.1 Å beyond the outermost plane of the face of TiN", "r²SCAN": {"guest_to_neighbours_A": {"N": [1.4]}, "largest_move_of_the_host_A": 0.16, "guest_Bader_charge_e": -0.81, "change_in_work_function_eV": 0.39, "segregation_energy_eV": -0.97}, "change_in_work_of_separation_eV_per_guest": {"r²SCAN": 0.3, "RPBE": 0.17}, "at_this_coverage": {"r²SCAN": {"J_m2": 0.05, "percent_of_the_clean_work": 2.2}}, "agreement": "The methods agree on the sign. In r²SCAN and RPBE it raises the work of this parting, which isn't the easiest. They span 0.13 eV, or 43% of the largest."}}, "structure": {"about": "The lowest form at the interface, relaxed in r²SCAN, in Å, from the guest outwards. The interface is normal to z.", "cell": [[-2.704, 9.368, 0.0], [-10.817, 0.0, 0.0], [-0.429, -0.502, 21.452]], "atoms": "N 0.00 0.00 0.00; Ru 1.34 0.87 -1.01; Ru -0.05 -1.64 -0.98; Ru -1.50 0.90 -0.88; Ti -0.93 -0.85 1.50; Ti 1.46 0.75 1.53; N -0.59 1.39 1.78; N 1.23 -1.36 1.70; Ru -0.08 0.06 -3.04; Ru 2.60 -1.53 -0.95; Ru -2.78 -1.44 -0.75; Ru -0.06 3.18 -1.01; N -2.99 -0.52 1.56; Ti -2.66 1.59 1.56; N -1.30 -3.09 1.54; Ti -0.27 3.39 1.43; Ti 0.74 -3.33 1.45; N 1.94 2.96 1.50; N -0.93 -0.91 3.64; Ti -0.59 1.23 3.67; N 3.63 0.43 1.52; Ru -1.47 -2.28 -2.90; Ru 2.67 0.05 -2.97; N 1.53 0.81 3.61; Ru 1.30 -2.30 -3.03; Ru -2.79 0.07 -2.90; Ti 3.30 -1.77 1.47; Ru 3.92 0.74 -0.59; Ru 2.50 3.13 -0.63; Ti 1.17 -1.34 3.65; Ru -1.43 -3.76 -0.61; Ru 1.31 2.41 -3.00; Ru -1.44 2.40 -2.96; Ru 1.30 -3.84 -0.96; Ru -2.69 3.20 -0.58; Ru -4.08 0.87 -0.82; Ti -3.37 -2.59 1.53; N -2.32 3.73 1.52; Ti -3.02 -0.51 3.66; N -2.67 1.65 3.66; Ti -1.30 -3.07 3.63; N -0.19 3.39 3.62; Ti 4.00 2.51 1.51; Ti 1.89 2.93 3.59; N 2.93 -3.84 1.49; N 0.79 -3.47 3.60; Ti 3.63 0.37 3.60; N 3.27 -1.75 3.61; Ru -0.07 -1.51 -5.06; Ti -5.08 0.00 1.51; Ru 1.30 0.85 -5.08; Ru -1.43 0.86 -5.05; N -4.75 2.09 1.58; Ru 3.98 2.39 -2.83; Ru 4.01 -2.29 -2.88; Ru -0.10 -4.62 -2.90; Ru 3.83 -3.86 -0.72; Ru -4.14 -2.32 -2.79; Ru -4.12 2.43 -2.86; N -3.38 -2.61 3.63; Ru -0.06 4.73 -3.02; Ru 5.34 -1.62 -0.58; Ti -2.28 3.78 3.62; Ru -4.08 -3.99 -0.60; Ti -0.95 -0.92 5.75; N -0.57 1.23 5.75; N 3.98 2.51 3.62; Ru 2.66 -1.49 -5.09; Ru -2.80 -1.50 -5.02; Ti 1.53 0.80 5.69; N 5.36 -2.10 1.54; N 1.16 -1.34 5.73; Ru -0.06 3.19 -5.09; Ti 2.88 -3.88 3.59; Ru 5.33 0.04 -2.82; Ru 2.63 4.75 -2.81; N -3.77 -4.66 1.52; Ti -4.36 4.14 1.55; N -5.10 -0.05 3.63; Ru -5.40 3.14 -0.75; Ti -4.75 2.08 3.65; Ru -1.44 -3.84 -4.99; Ru 4.01 0.86 -5.00; Ru 1.29 -3.85 -5.07; Ru 2.66 3.21 -5.01; N -3.03 -0.49 5.78; Ru -4.15 0.85 -5.00; Ru -2.78 3.20 -5.00; Ti -2.67 1.62 5.77; N -1.31 -3.04 5.75; Ti -0.19 3.39 5.71; N 1.89 2.92 5.71; Ti 0.78 -3.44 5.72; N 3.61 0.35 5.72; Ti 5.01 -4.33 1.51; Ti 5.34 -2.16 3.62; Ti 3.26 -1.80 5.71; Ti -3.76 -4.71 3.63; N -4.38 4.20 3.63; Ti -3.39 -2.61 5.75; Ru -0.05 0.07 -7.18; N -2.29 3.78 5.73; Ti 3.98 2.49 5.73; Ru 5.35 -1.49 -4.99; N 2.88 -3.89 5.70; Ru 4.01 -3.82 -5.04; N 4.97 -4.30 3.60; Ru -4.13 -3.83 -4.98; Ru -1.41 -2.26 -7.12; Ru -2.77 0.09 -7.10; Ru 1.31 -2.28 -7.19; Ru 2.65 0.07 -7.18; Ru -1.41 2.43 -7.16; Ru 1.31 2.43 -7.18; Ti -5.11 -0.04 5.76; N -4.74 2.06 5.78; Ru -5.49 4.73 -2.78; Ti -0.52 1.25 7.78; N -0.91 -0.87 7.81; N 1.52 0.78 7.76; Ti 1.15 -1.30 7.77; Ru -5.49 3.20 -4.99; N 5.34 -2.20 5.73; Ti -4.38 4.19 5.74; N -3.76 -4.75 5.75; N -2.60 1.66 7.84; Ti -2.96 -0.55 7.91; N -0.21 3.40 7.79; Ti 1.89 2.86 7.80; Ru 4.00 -2.27 -7.19; N 0.79 -3.40 7.79; Ru 3.97 2.41 -7.17; Ti -1.24 -3.12 7.86; Ru -4.15 -2.28 -7.13; Ru -4.13 2.43 -7.11; Ti 3.56 0.31 7.81; Ru -0.04 4.77 -7.20; N 3.25 -1.84 7.80; Ti 4.97 -4.35 5.71; Ru 5.32 0.06 -7.15; Ti -2.24 3.74 7.81; N -3.44 -2.65 7.87; Ru 2.63 4.76 -7.18; Ru -2.76 4.77 -7.14; N 3.94 2.42 7.82; Ti 2.88 -3.91 7.78; Ru -1.38 0.88 -9.23; Ru -0.02 -1.48 -9.28; N -5.18 -0.11 7.85; Ru 1.29 0.85 -9.30; Ti -4.83 2.11 7.90; Ti 5.28 -2.17 7.81; Ru -2.78 -1.47 -9.15; Ru 2.65 -1.48 -9.37; Ru -0.06 3.18 -9.34; Ti -3.83 -4.69 7.85; N -4.35 4.19 7.87; Ru -0.53 -0.47 9.90; Ru -1.41 -3.81 -9.17; Ru -4.15 0.86 -9.16; Ru -2.73 3.22 -9.20; Ru -5.49 4.76 -7.11; Ru 4.00 0.88 -9.31; Ru 1.31 -3.84 -9.35; N 4.95 -4.41 7.79; Ru 2.65 3.24 -9.34; Ru 0.83 1.87 10.08; Ru -1.93 1.88 9.94; Ru 2.15 -0.39 10.08; Ru 0.85 -2.85 9.91; Ru 3.61 2.02 9.92; Ru -0.50 4.14 9.94; Ru -1.86 -2.75 10.27; Ru -3.21 -0.40 10.33; Ru 5.36 -1.47 -9.33; Ru 3.54 -2.60 9.94; Ru 4.00 -3.79 -9.40; Ru 2.22 4.42 9.90; Ru 5.04 -0.35 9.96; Ru -5.50 3.21 -9.20; Ru -4.39 -2.72 10.05; Ru -4.53 1.93 10.32; Ru -3.28 4.25 10.11; Ru 6.68 -3.81 -9.29; Ru -5.84 4.28 10.23"}, "notes_on_the_results": {"doubts": ["In PBEsol, at the interface, there's no value. Another form or spin state lies over 0.05 eV below r²SCAN's lowest there, in that method."]}, "run_times": ["relaxations with the learned potential PET-MAD, which propose the guest's sites, 4 runs (96 to 184 atoms): 95 to 1,331 s each on 16 vCPUs (AMD EPYC).", "r²SCAN relaxation, 4 runs (96 to 97 atoms): 80 to 244 s each on 8 vCPUs (AMD EPYC).", "r²SCAN single point, with a search for lower electronic states, in the DFT code, 3 runs (96 to 97 atoms): 664 to 996 s each on 8 vCPUs (AMD EPYC).", "PBEsol stresses of the perfect crystal, for its lattice, in the DFT code (2 atoms): 13 s on 16 vCPUs (AMD EPYC).", "PBEsol single point, with a search for lower electronic states, in the DFT code, 2 runs (96 to 97 atoms): 510 to 578 s each on 8 vCPUs (AMD EPYC).", "RPBE stresses of the perfect crystal, for its lattice, in the DFT code (2 atoms): 13 s on 16 vCPUs (AMD EPYC).", "RPBE single point, with a search for lower electronic states, in the DFT code, 2 runs (96 to 97 atoms): 440 to 588 s each on 8 vCPUs (AMD EPYC).", "r²SCAN relaxation, 20 runs (184 to 185 atoms): 264 to 1,463 s each on 16 vCPUs (AMD EPYC, AMD EPYC 9755, Intel Xeon).", "r²SCAN single point, with a search for lower electronic states, in the DFT code, 7 runs (184 to 185 atoms): 1,270 to 3,444 s each on 16 vCPUs (AMD EPYC, AMD EPYC 9755, Intel Xeon).", "PBEsol single point, with a search for lower electronic states, in the DFT code, 3 runs (185 atoms): 764 to 1,226 s each on 16 vCPUs (AMD EPYC, Intel Xeon).", "PBEsol single point, with a search for lower electronic states, in the DFT code, 2 runs (184 atoms): 29 to 40 s each on one H200.", "RPBE single point, with a search for lower electronic states, in the DFT code (185 atoms): 983 s on 16 vCPUs (AMD EPYC).", "RPBE single point, with a search for lower electronic states, in the DFT code, 2 runs (184 atoms): 37 to 39 s each on one H200.", "r²SCAN relaxation (184 atoms): 20 s on one H200.", "r²SCAN single point, with a search for lower electronic states, in the DFT code (184 atoms): 73 s on one H200.", "r²SCAN single point, with a search for lower electronic states, in the DFT code, 2 runs (185 atoms): 1,446 to 2,419 s each on 32 vCPUs (AMD EPYC, AMD EPYC 9755).", "RPBE single point, with a search for lower electronic states, in the DFT code, in which at least one calculation stopped for want of memory, 2 runs: 128 to 520 s each on 16 vCPUs (AMD EPYC, Intel Xeon).", "RPBE single point, with a search for lower electronic states, in the DFT code, 2 runs (185 atoms): 948 to 1,374 s each on 32 vCPUs (AMD EPYC, Intel Xeon)."]}